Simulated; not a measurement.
{"formula": "Ca3TaNb2N6", "space_group": "C2/m", "property": "plasma frequency and Fermi velocity", "method": {"name": "r²SCAN", "program": "The DFT code and BoltzTraP2 26.3.1", "known_error": "In our tests on 28 metals, its plasma frequencies missed the measured ones by 13% in the median and were mostly too high, most of all in the magnets Fe and FeSn, at 1.7 and 2.6 times the measured."}, "notes": ["BoltzTraP2 interpolated the bands from 1106 irreducible k-points. The sums over the Fermi surface are at 300 K, without spin–orbit coupling. The plasma frequency is Drude's, unscreened. All electrons are taken to have one mean free path λ, which isn't calculated. Correlations that make electrons heavier are left out."], "values": {"plasma_frequency_eV": 4.66, "rms_fermi_velocity_1e5_m_per_s": 5.14, "resistivity_times_mean_free_path_1e-16_ohm_m2": 12.2, "lowest_plasma_frequency_eV": 3.41, "highest_plasma_frequency_eV": 5.2, "resistivity_times_mean_free_path_along_best_axis_1e-16_ohm_m2": 9.75, "resistivity_times_mean_free_path_along_worst_axis_1e-16_ohm_m2": 22.5}, "structure": {"cell": {"a": 5.494, "b": 9.513, "c": 5.841, "beta": 108.28}, "sites": [["Ca", "2a", 0, 0, 0], ["Ca", "4g", 0, 0.3323, 0], ["Ta", "2d", 0, 0.5, 0.5], ["Nb", "4h", 0, 0.1664, 0.5], ["N", "4i", 0.243, 0, 0.7141], ["N", "8j", 0.2354, 0.3358, 0.7137]], "relaxed_in": "r²SCAN", "starting_structure": "a calculated one from the Alexandria database"}, "ground_state": {"method": "r²SCAN", "program": "dft", "energy_above_hull_meV_per_atom": 28, "magnetic_order": "none"}, "notes_on_the_results": {"notes": ["The plasma frequency is 5.20 eV along b, 5.16 along a and 3.41 normal to the ab plane, with a root mean square of 4.66. On their own k-mesh, these sums have 0.38 states per eV and atom at the Fermi level.", "The resistivity times λ is 9.75 × 10⁻¹⁶ Ω m² along b, 10.1 along a and 22.5 normal to the ab plane, with a harmonic mean of 12.2."]}, "run_times": {"this_property": ["r²SCAN single point with band energies, 5 runs (12 atoms, 288 k-points): from 11 s (bands at 160 k-points) to 20 s (bands at 320 k-points) on 16 vCPUs (AMD EPYC), summing to 75 s.", "BoltzTraP2, band interpolation and Boltzmann transport, 3 runs (12 atoms, 4 bands): from 5 s (160 irreducible k-points) to 9 s (1,106 irreducible k-points) on 4 vCPUs (AMD EPYC), summing to 19 s.", "Together these used 21 vCPU-minutes."]}}